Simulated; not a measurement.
{"fragment": "CH2CNC", "formula": "C3H2N", "face": "Ru(10-15)", "about": "Part of a network of reactions for the thermal atomic layer deposition of Ru on itself. The slab was cut from the crystal at rev-vdW-DF2's lattice (a = 2.711, c = 4.276 Å), and is 7.2 Å thick, with its lowest 50% of atoms held. It has narrow (0001) terraces, between steps of both close-packed sorts. In rev-vdW-DF2's tests of this slab with Cl, CO and an adatom, a finer k-mesh than the energies' moved an energy of adsorption by up to 0.01 eV (0.6%), a wider cell (where the site was the same) by 0.01 eV (0.6%), and more held layers by 0.13 eV (7.0%), where the percentages are of those energies' mean size.", "method": "Plane-wave PAW DFT. rev-vdW-DF2 made the structures and vibrations, from starts that learned potentials proposed, and r²SCAN+rVV10, optB88-vdW and RPBE are single points on those structures. optB88-vdW is close kin to rev-vdW-DF2, so their agreement shows little, and RPBE has no dispersion, so it binds large fragments too weakly. A star marks what is adsorbed. Each fragment is alone in its cell on a clean face, where a film that grows is crowded and rough. Energies are electronic, with no zero-point energy unless they say so. The slab is Ru80, with its lowest 40 atoms held, in a cell of 1.35 nm² by 22.5 Å, with a dipole correction. Its k-mesh is 2×2 shifted for structures and 3×3 for energies, which are extrapolated from a Gaussian smearing of 0.2 eV. Each energy had a search for lower electronic states. rev-vdW-DF2's also tested for a magnet, and the other methods have spin only where it found one. Free molecules and solids were relaxed in rev-vdW-DF2 too, in cells and meshes of their own, and each method has one cutoff for them and the slab. Atoms count as bonded within 1.22 times the sum of their covalent radii plus 0.1 Å, and hollows of different stacking aren't told apart. Wavenumbers are with the slab held still, so by the reduced mass the stretch of a bond to one of its atoms is too low, by up to about half where that atom is much the lighter.", "search": "The learned potential PET-MAD relaxed 112 starts, which were made by docking it at random sites. It then tried 64 changes to the lowest. Another learned potential relaxed 144 more starts. DFT relaxed 5 of the proposed structures.", "known_errors": ["Against 9 binding energies of H, O and small molecules on Ru, Rh and Ir, derived from measurements, the mean absolute error was 0.33 eV (29% of the mean size) in rev-vdW-DF2, 0.49 (43%) in r²SCAN+rVV10, 0.33 (29%) in optB88-vdW and 0.29 (25%) in RPBE. In rev-vdW-DF2, all of them were too strong. RPBE's error is mostly that of NH₃ and two alkanes, which it binds too weakly or not at all. In rev-vdW-DF2, 7 differences between them of over 0.2 eV (0.61 on average) were 25% off, and 100% had the right sign. So rev-vdW-DF2 missed our pass mark (0.2 eV and 25%, with differences under 50% off and 85% right in sign). Trends between faces are barely tested. No measured case had a halogen, a precursor or a large ligand, or was on Mo or a compound.", "A random 75 early fragments were searched again, about three times as hard and from another seed. In rev-vdW-DF2 that found a state over 0.1 eV lower (3% of a mean formation energy) in 6 of them, by at most 0.8 eV. The larger ones among them had had about 50 to 65 starts on PET-MAD, where later ones have 112."], "first_starts_that_became_something_else_on_PET-MAD": {"CH2C(C)N*": 1, "CHCNC* + H*": 1}, "formation_energy_eV": {"reaction": "3 CH4(g) + NH3(g) → CH2CNC* + 6.5 H2(g)", "rev-vdW-DF2": 3.25, "r²SCAN+rVV10": 3.63, "optB88-vdW": 3.31, "RPBE": 4.64, "range": "1.39 eV, 37% of their mean size (0.38 eV without RPBE)", "signs": "agree"}, "in_rev-vdW-DF2": {"bonded": "C to 3 Ru; C to 2 Ru; C to 1 Ru", "bonds_to_the_slab_Å": {"C1–Ru(s)": [2.0, 2.06, 2.1], "C3–Ru(s)": [2.05, 2.16], "C4–Ru(s)": [2.24]}, "own_bonds_Å": {"C1–N2": 1.32, "N2–C3": 1.38, "C3–C4": 1.43, "C4–H5": 1.1, "C4–H6": 1.09}, "bader_charge_e": -0.91, "bader_charges_e": {"C1": 0.1, "N2": -1.1, "C3": 0.14, "C4": -0.14, "H5": 0.05, "H6": 0.04}, "work_function_eV": {"clean": 4.87, "with_it": 4.9}, "d_band_centre_of_the_bonded_atoms_when_clean_eV": -1.45, "largest_move_of_a_slab_atom_Å": 0.13, "wavenumbers_cm-1": "162 194 232 290 332 394 453 504 586 685 851 910 1077 1225 1262 1408 3000 3120", "poses_and_their_eV_above_it_on_the_structures_mesh": [["C to 3 Ru; C to 2 Ru; C to 1 Ru", 0.0], ["C to 4 Ru; N to 2 Ru; C to 3 Ru; C to 1 Ru", 0.2], ["C to 3 Ru; C to 2 Ru; C to 1 Ru", 0.25], ["C to 3 Ru; C to 1 Ru (×2)", 0.46]], "structure_Å": "C1 0.00 0.00 0.01; N2 0.65 0.44 1.07; C3 1.97 0.11 1.30; C4 2.74 1.02 2.08; H5 2.22 1.75 2.72; H6 3.74 0.73 2.40; Ru(s) 0.27 1.45 -1.49; Ru(s) 0.58 -1.34 -1.45; Ru(s) -1.89 -0.19 -0.64; Ru(s) 2.59 1.67 -0.05; Ru(s) 2.91 -1.04 -0.11"}, "run_times": ["a search for a fragment's poses with the learned potential PET-MAD (86 atoms): 613 s on 16 vCPUs (Intel Xeon).", "relaxations with a learned potential, and not DFT (86 atoms): 22 s on one shared H100.", "rev-vdW-DF2 relaxation of a slab, 6 runs (80 to 86 atoms): 45 to 342 s each on 16 vCPUs (AMD EPYC, Intel Xeon).", "rev-vdW-DF2 single point on a slab, with a search for lower electronic states, 3 runs (80 to 86 atoms): 29 to 1,316 s each on 16 vCPUs (AMD EPYC, Intel Xeon).", "r²SCAN+rVV10 single point on a slab, with a search for lower electronic states, 2 runs (80 to 86 atoms): 156 to 574 s each on 16 vCPUs (AMD EPYC, Intel Xeon).", "optB88-vdW single point on a slab, with a search for lower electronic states, 2 runs (80 to 86 atoms): 54 to 176 s each on 16 vCPUs (AMD EPYC, Intel Xeon).", "RPBE single point on a slab, with a search for lower electronic states, 2 runs (80 to 86 atoms): 37 to 68 s each on 16 vCPUs (AMD EPYC, Intel Xeon).", "rev-vdW-DF2 force constants of an adsorbate by finite differences in the DFT code (86 atoms): 1,172 s on 16 vCPUs (Intel Xeon)."]}